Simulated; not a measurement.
{"formula": "Cs2PbNp2Se6", "space_group": "C2/m", "property": "Bader charges", "method": {"name": "r²SCAN+rVV10, with Bader's analysis of the density", "program": "our DFT code", "known_error": "In our tests on over 100 crystals, our DFT code's and VASP's mean charges of an element differed by 0.01 e in the median, and by about 0.3 e at most, in perchlorates, where our DFT code's match a calculation with all the electrons."}, "notes": ["A Bader charge is not an oxidation state: in a salt it's usually smaller, and in an alloy it also counts how the atoms share the space.", "Our own script averages the atoms' charges, and gives any maximum of the density on a bond between two like atoms of a non-metal or metalloid to those atoms.", "The values leave out spin–orbit coupling.", "The remaining notes are on the crystal's structure and ground state.", "A partly filled 5f shell has several states in r²SCAN, and a calculation can end in one that is up to 0.1 eV per atom above the lowest, with another gap and another ranking of the magnetic orders.", "The ground state's moments on neptunium are the spins alone, without the orbital moments that spin–orbit coupling brings. The real moments on neptunium, and their order, may be quite different, or they may vanish.", "r²SCAN puts the filled 5f levels of neptunium too high and the empty ones too low, so the real gap may be much wider than r²SCAN's. The ground state leaves out spin–orbit coupling, which may narrow or close its gap.", "r²SCAN+rVV10 can choose the wrong magnetic order, or give one to a crystal that really has none."], "structure": {"cell": {"a": 7.349, "b": 12.794, "c": 8.69, "beta": 104.97}, "sites": [["Cs", "4g", 0, 0.1574, 0], ["Pb", "2c", 0, 0, 0.5], ["Np", "4h", 0, 0.334, 0.5], ["Se", "4i", 0.3028, 0, 0.312], ["Se", "8j", 0.2351, 0.1794, 0.6858]], "relaxed_in": "r²SCAN+rVV10", "starting_structure": "a calculated one from the Alexandria database"}, "values": {"mean_charges_e": {"Cs": 0.8, "Pb": 0.95, "Np": 1.91, "Se": -1.06}, "mean_basin_volumes_Å3": {"Cs": 39.0, "Pb": 26.4, "Np": 20.6, "Se": 37.8}}, "ground_state": {"method": "r²SCAN+rVV10", "program": "our DFT code", "energy_above_hull_meV_per_atom": 0, "magnetic_order": "antiferromagnetic", "kind_of_order_is_decided_in_this_method": false}, "notes_on_the_results": {"notes": ["The basins leave out 6% of the cell, where the density is under 0.001 electrons per bohr³."]}, "run_times": {"this_property": ["Our DFT code, r²SCAN+rVV10 single point with Bader charges (44 atoms, 30 k-points, spin-polarised): 15 min on 16 vCPUs (Intel Xeon)."]}}